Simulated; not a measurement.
{"formula": "RuAs2", "space_group": "Pnnm", "property": "relaxed structure and ground state", "method": {"name": "MS2", "program": "VASP 6.6.1", "in_general": "The crystal is relaxed with density functional theory in VASP, a plane-wave PAW code, using MS2, a meta-GGA functional, with spin. DFT starts from a learned potential's guess (PET-MAD or PET-OMat) where that lies near the starting structure, and from the starting structure too where the guess goes far. A few collinear magnetic orders are tried wherever a moment survives, and the relaxation keeps the starting symmetry unless such an order lowers it. All this is at 0 K, for perfectly ordered crystals, without zero-point energy, spin–orbit coupling, a Hubbard U or long-range dispersion forces. VASP gives the energies, forces and stresses, and our own optimiser moves the atoms and the cell, with the stress corrected for the finite cutoff. In our tests, runs on one structure settled in states up to 0.17 eV per atom apart, and volumes were up to 8% too small."}, "values": {"volume_Å3_per_atom": 16.47, "density_g_per_cm3": 8.43, "formation_energy_eV_per_atom": -0.493, "band_gap_eV": 0.56, "least_direct_gap_eV": 1.05, "magnetic_order": "none"}, "structure": {"cell": {"a": 5.41, "b": 6.179, "c": 2.956}, "sites": [["Ru", "2a", 0, 0, 0], ["As", "4g", 0.1687, 0.3667, 0]], "relaxed_in": "MS2", "starting_structure": "a measured one from the Crystallography Open Database", "before_relaxation": {"space_group": "Pnnm", "cell": {"a": 5.428, "b": 6.183, "c": 2.968}, "sites": [["Ru", "2a", 0, 0, 0], ["As", "4g", 0.17, 0.3666, 0]]}}, "measured": ["Measured at an unlisted temperature: a = 5.428 Å, b = 6.183 Å and c = 2.968 Å (Acta Chemica Scandinavica A 31, 253, 1977; COD 9009914). The relaxed volume is 0.8% smaller. In the measured cell, the relaxed fractional coordinates put every atom within 0.01 Å of its measured place."], "notes_on_the_results": {"notes": ["Relaxed RuAs₂: space group Pnnm, 6 atoms in the primitive cell, 16.47 Å³ per atom, 8.43 g/cm³", "Neighbours: Ru has 6 As (2 at 2.44 and 4 at 2.46 Å) and 2 Ru at 2.96 Å [RuAs₆ octahedron, angles 74 to 106°]. As has 3 Ru (1 at 2.44 and 2 at 2.46 Å) and 1 As at 2.46 Å.", "Formation energy: −0.493 eV per atom, from hcp Ru (space group P6_3/mmc) and grey As (space group R-3m).", "Magnetism: no moments survive from a start with parallel spins.", "Band gap (MS2): 0.56 eV, indirect, from a point near k = (0.5, 0.5, 0.15) to a point near k = (0, 0, 0.25). The least direct gap is 1.05 eV, at a point near k = (0, 0.25, 0.25). Here k is in the reciprocal axes of the conventional cell."]}, "run_times": {"this_calculation": ["VASP, MS2 single point, 2 runs (6 atoms): 2.1 min (54 k-points, spin-polarised, light settings) and 2.4 min (216 k-points) on 4 vCPUs (AMD EPYC).", "The learned potential PET-OMat, finite-difference Hessian to precondition DFT's relaxation (6 atoms): 10 s on 4 vCPUs (Intel Xeon).", "VASP, MS2 relaxation (6 atoms, 54 k-points, 4 steps): 2.2 min on 4 vCPUs (Intel Xeon).", "VASP, MS2 single point with band energies (6 atoms, 216 k-points, bands at 296 k-points): 5.5 min on 16 vCPUs (AMD EPYC).", "Together these used 1.9 vCPU-hours."]}}